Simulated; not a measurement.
{"formula": "Tl2MnSb2S6", "space_group": "C2/m", "property": "magnetic ground state among collinear orders", "method": {"name": "r²SCAN+rVV10", "program": "dft", "known_error": "On metals of V to Ni other than oxides and halides in our tests, it told rightly whether a magnet has a net moment or is an antiferromagnet in 82 of 96, made strong magnets' net moments 14% too large on average, and gave moments to 13 of 22 that have no magnetic order. Its competing phases and elements may have used any of our builds. Put on one zero, their energies agreed within 0.13 meV per atom in nine of ten, but about one magnetic run in fifty ended in another state."}, "notes": ["The moments are spins alone, and a site's is that within a sphere whose radius is about 0.4 of its atom's shortest bond.", "A label such as S1 counts that element's sites, in the structure's order.", "The values with spin–orbit coupling rest on a further run, with no atom moved and the spins started along c. All the others leave it out.", "The polarisation is averaged over about 0.1 eV.", "Moments that are too large can reverse the polarisation's sign, as they do in iron.", "In our tests, without rVV10, r²SCAN made most magnetic metals' net moments too large, a few by over half. A weak moment can be several times too large, and even a large one may not be real.", "Without a U, r²SCAN+rVV10 can turn an insulating sulfide or selenide with moments into a metal, as r²SCAN did GaV₄S₈ in our tests, though most such metals had no gap in HSE06 either."], "caution": "Some of these results are doubtful; see the notes after them.", "values": {"magnetic_order": "ferromagnetic", "kind_of_order_is_decided_in_this_method": true, "net_moment_μB_per_formula_unit": 3.18, "magnetisation_T": 0.14, "site_moments_μB": {"Mn": 3.82, "Sb": -0.05, "S1": -0.08, "S2": -0.11}, "spin_polarisation_at_fermi_level_percent": 48, "with_spin_orbit": {"sizes_of_spin_moments_μB": {"Mn": 3.82}, "net_spin_moment_μB_per_formula_unit": 3.24}, "without_it_on_the_same_k_points": {"sizes_of_spin_moments_μB": {"Mn": 3.82}, "net_spin_moment_μB_per_formula_unit": 3.23}, "list_of_orders": [{"order": "parallel spins", "energy_meV_per_magnetic_atom": 0}, {"order": "spins opposed in none of the Mn–Mn pairs at 6.49 Å and half at 7.70 Å", "energy_meV_per_magnetic_atom": 36}, {"order": "spins opposed in none of the Mn–Mn pairs at 6.49 Å and all at 7.70 Å", "energy_meV_per_magnetic_atom": 77}, {"order": "spins opposed in all of the Mn–Mn pairs at 6.49 Å and none at 7.70 Å", "energy_meV_per_magnetic_atom": 78}]}, "structure": {"cell": {"a": 6.568, "b": 11.21, "c": 7.691, "beta": 107.53}, "sites": [["Tl", "4g", 0, 0.1748, 0], ["Mn", "2c", 0, 0, 0.5], ["Sb", "4h", 0, 0.3341, 0.5], ["S", "4i", 0.2514, 0, 0.2948], ["S", "8j", 0.2231, 0.1535, 0.6934]], "relaxed_in": "r²SCAN+rVV10", "starting_structure": "a calculated one from the Alexandria database"}, "ground_state": {"method": "r²SCAN+rVV10", "program": "dft", "energy_above_hull_meV_per_atom": 78}, "notes_on_the_results": {"notes": ["By their coarse meshes of k-points, the list's energies can be several meV off.", "This is the lowest state found from seven collinear starts. The list's distances and energies, per Mn, are from rougher runs with fewer k-points, on the structure relaxed from parallel spins. With the two compared states relaxed and with the full k-points, the best other state of short period (spins opposed in none of the pairs at 6.49 Å and all at 7.70 Å) lies 49 meV per Mn higher. An order that turns over less often, as with two layers up and two down, or unevenly, as with one spin in four, lies closer to parallel spins, at +28 meV per Mn with the full k-points, but isn't counted as the best other state. The list leaves out further states, from +87 up.", "It isn't a half-metal: the minority spin has a gap of 1.08 eV, but the Fermi level lies 0.17 eV below it."]}}